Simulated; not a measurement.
{"formula": "RhTe", "space_group": "P6_3/mmc", "property": "relaxed structure and formation energy", "method": {"name": "r²SCAN", "program": "our DFT code", "known_error": "On compounds other than oxides and halides in our tests, it missed measured formation enthalpies by 0.06 eV per atom and volumes by 1.6% on average. Its competing phases and elements may have used any of our builds. Put on one zero, their energies agreed within 0.13 meV per atom in nine of ten, but about one magnetic run in fifty ended in another state."}, "notes": ["A learned potential took the relaxation's first steps, and DFT finished it. No distortion of lower symmetry was looked for, except any that an order of spins or orbitals brings, so the crystal may be unstable against one.", "The values with spin–orbit coupling rest on a further run, with no atom moved. All the others leave it out. In our tests on six compounds, our DFT code and VASP differed by 0.01 eV per atom on average in the coupling's effect on the formation energy.", "The hull is built from a list of measured and predicted phases of these elements, in the same method. Most of those were relaxed by a learned potential and then loosely by DFT, which in a few left the potential's cell as it was.", "In our tests the cohesive energies of 22 transition metals missed by 0.4 eV per atom on average, and a compound carries its elements' errors in proportion.", "The states at the Fermi level are averaged over about 0.1 eV.", "The formation energy is relative to fcc Rh and trigonal Te.", "A real form can lie above another if it is made at high pressure or temperature. DFT can also misrank two forms, as r²SCAN puts rutile above anatase, and hcp Co above bcc."], "values": {"formation_energy_eV_per_atom": -0.343, "energy_above_hull_meV_per_atom": 54, "cohesive_energy_eV_per_atom": 4.2, "band_gap_eV": 0.0, "states_at_fermi_level_per_eV_per_atom": 0.58, "unenhanced_sommerfeld_coefficient_mJ_per_K2_per_mol_of_atoms": 1.37, "density_g_per_cm3": 9.58, "volume_Å3_per_atom": 19.98, "magnetic_order": "none", "formation_energy_with_spin_orbit_eV_per_atom": -0.331, "band_gap_with_spin_orbit_eV": 0.0, "states_at_fermi_level_with_spin_orbit_per_eV_per_atom": 0.58, "dimensions_of_bonding": 3, "is_polar": false, "nearest_neighbours_Å": {"Rh–Te": 2.72}, "neighbours": {"Rh": "6 Te at 2.72 Å and 2 Rh at 2.85 Å [RhTe₆ octahedron, angles 85 to 95°]", "Te": "6 Rh at 2.72 Å"}, "lowest_mixture_of_other_formulas": [{"formula": "Rh3Te4", "space_group": "C2/m", "share_of_atoms": 0.583, "formation_energy_eV_per_atom": -0.429, "structure_is_from": "the Materials Project"}, {"formula": "Rh3Te2", "space_group": "P2_1/m", "share_of_atoms": 0.417, "formation_energy_eV_per_atom": -0.307, "structure_is_from": "Alexandria"}], "energy_above_that_mixture_meV_per_atom": 35}, "measured": ["Measured at an unlisted temperature: a = 3.990 Å and c = 5.660 Å (Geller, Journal of the American Chemical Society 77, 2641, 1955; COD 4124647). The relaxed volume is 2.4% larger.", "Measured: volume 19.51 Å³/atom (diffraction)."], "structure": {"cell": {"a": 4.021, "c": 5.708}, "sites": [["Rh", "2a", 0, 0, 0], ["Te", "2c", "1/3", "2/3", 0.25]], "relaxed_in": "r²SCAN", "before_relaxation": {"source": "a measured one from the Crystallography Open Database", "space_group": "P6_3/mmc", "cell": {"a": 3.99, "c": 5.66}, "sites": [["Rh", "2a", 0, 0, 0], ["Te", "2c", "1/3", "2/3", 0.25]]}}, "notes_on_the_results": {"notes": ["Through its 6 Te, Rh shares faces with 2 Rh, edges with 6 Rh, and corners with 12 Rh (Rh–Te–Rh 130°).", "The crystal lies 54 meV per atom above another structure of this formula, one built by analogy with a form of Rh₂SnTe, in space group P2_1/c. That structure has a formation energy of −0.397 eV per atom and 20.4 Å³ per atom, and is listed with 8 atoms in its primitive cell. On its own mesh of k-points, that structure's gap is zero in r²SCAN.", "The Rh₃Te₂ in the mixture lies 26 meV per atom below a measured form, which is in space group Cmcm (COD 2310516).", "The relaxed crystal is itself among the listed phases, one from the Materials Project, and the Materials Project or the COD lists a sample in its space group.", "No lower state came from starting with parallel or opposed spins."]}, "run_times": {"relaxation_and_ground_state": ["Our DFT code, r²SCAN single point, 11 runs: from 4 s (4 atoms, 600 k-points, light settings) to 17 s (8 atoms, 300 k-points, spin-polarised, light settings) on 4 vCPUs (AMD EPYC), summing to 96 s.", "Our DFT code, r²SCAN relaxation (4 atoms, 567 k-points, 4 steps): 8 s on 4 vCPUs (AMD EPYC).", "Our DFT code, r²SCAN relaxation (4 atoms, 3,468 k-points, 4 steps): 10 s on 16 vCPUs (AMD EPYC).", "Our DFT code, r²SCAN single point with band energies (4 atoms, 700 k-points, bands at 218 k-points): 7 s on 4 vCPUs (AMD EPYC).", "Our DFT code, r²SCAN single point with density of states (4 atoms, 1,960 k-points): 12 s on 4 vCPUs (AMD EPYC).", "Our DFT code, r²SCAN+SOC single point with density of states (4 atoms, 1,960 k-points): 25 s on 16 vCPUs (Intel Xeon).", "Together these used 18 vCPU-minutes."]}}